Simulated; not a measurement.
{"material": "amorphous Hf₀.₇La₀.₃O₁.₅₉N₀.₁₈ on GaN", "family": "amorphous insulators on GaN and silicon carbide", "design": {"channel": "GaN", "host": "Hf", "guest": "La", "share": 0.3, "nitrogen": 0.1}, "what": "one periodic stack of amorphous Hf₀.₇La₀.₃O₁.₅₉N₀.₁₈ and GaN(0001), with two interfaces", "formula": "Ga120Hf26La11H18N127O67", "method": "Quenched from the melt with the learned potential PET-MAD, and partly relaxed in r²SCAN with the channel's inner planes held. The barriers use this stack's line-up, HSE06 edges for the channel, and dielectric-dependent PBE0 edges for the vibrating glass. The channel is two mirrored halves, whose backs are capped with hydrogen and face each other across a gap.", "check_against_measurements": {"summary": "Barriers for holes were compared with 18 photoemission values from three groups, mostly of simple oxides on GaN. A change of insulator within one group's values was 0.63 eV off, against 1.03 eV for predicting no change, but among the metal oxides alone it was hardly better than predicting no change. Barriers for electrons failed the same check (1.6 eV off, no better than no change), and oxynitrides, the interface's own dipole and the other properties are unchecked.", "properties": {"barrier for holes": {"bar": "missed, with an error in a change of 0.63 eV, where 0.5 was allowed and predicting no change gives 1.03", "least_change_taken_as_resolved": "0.65 eV"}}, "failed": {"barrier for electrons": "an error in a change of 1.63 eV, against a bar of 0.50 and 1.60 for predicting no change"}}, "known_limit": "Against 12 measured cases on GaN and SiC, ten of this method's conduction edges were within about 0.8 eV, as often high as low. MgO's was about 3 eV too low, and that of an oxide of Al and Ti 1.5 eV too high. So a change in the barrier for electrons between insulators was no better than predicting none.", "caveats": ["By our own rule, a cell is partly crystallised if its cations' strongest Bragg peak is over half a perfect crystal's. Glassy ones have 0.15 to 0.4 of it, and some lie between.", "The hybrid's gaps of these glasses can miss those of real films by about 2 eV either way. Silica's is 9.9 eV against a measured 8.9 (Afanas'ev and Stesmans, 2000), and MgO's barriers on GaN are 2.3 eV for holes and 0.1 for electrons, against a measured 1.2 and 2.8 (Supardan and colleagues, 2019)."], "against_photoemission": "This very pair wasn't compared. In the check's HfO₂ on GaN, the barrier for holes is 0.31 eV above the median of 2 series of measurements (whose values span 1.3 eV). Nitrogen moves the valence edge, and this design may miss by another amount.", "quench_ps": 13.8, "partly_crystallised": false, "strongest_bragg_peak_of_the_cations": 0.248, "barriers_ev": {"electrons": 1.771, "holes": 0.168}, "r2scan_gap_at_one_k_point_ev": 1.777, "largest_force_left_ev_angstrom": 0.08, "structure_from_learned_potential": {"lattice_angstrom": [[9.567, 5.524, 0.0], [-9.567, 5.524, 0.0], [0.0, 0.0, 45.62]], "sites_fractional": [["Ga", 0.9954, 0.4982, 0.6141], ["Ga", 0.1605, 0.8273, 0.6143], ["Ga", 0.9985, 0.9919, 0.6136], ["Ga", 0.1553, 0.3245, 0.6132], ["Ga", 0.3282, 0.6644, 0.6146], ["Ga", 0.3297, 0.1653, 0.6134], ["Ga", 0.4929, 0.4987, 0.6154], ["Ga", 0.6636, 0.8326, 0.6165], ["Ga", 0.492, 0.9939, 0.6158], ["Ga", 0.6609, 0.3301, 0.6149], ["Ga", 0.8218, 0.6594, 0.6115], ["Ga", 0.8274, 0.1691, 0.6151], ["N", 0.1631, 0.6635, 0.6006], ["N", 0.3266, 0.9957, 0.6012], ["N", 0.162, 0.1601, 0.5998], ["N", 0.325, 0.4953, 0.6014], ["N", 0.4971, 0.8317, 0.6014], ["N", 0.497, 0.3346, 0.6009], ["N", 0.657, 0.665, 0.6005], ["N", 0.8315, 0.0007, 0.6028], ["N", 0.6578, 0.1613, 0.6014], ["N", 0.8264, 0.4943, 0.6002], ["N", 0.9942, 0.8243, 0.5996], ["N", 0.9933, 0.3309, 0.6], ["Ga", 0.1664, 0.6663, 0.5579], ["Ga", 0.3327, 0.9993, 0.5581], ["Ga", 0.1664, 0.1658, 0.5574], ["Ga", 0.3326, 0.4997, 0.5582], ["Ga", 0.5001, 0.8335, 0.5584], ["Ga", 0.5002, 0.3342, 0.5581], ["Ga", 0.6647, 0.6666, 0.5578], ["Ga", 0.8328, 0.0001, 0.5588], ["Ga", 0.6654, 0.1658, 0.5583], ["Ga", 0.8325, 0.4988, 0.5576], ["Ga", 0.0, 0.8324, 0.5573], ["Ga", 0.9991, 0.333, 0.5576], ["N", 0.0, 0.5, 0.5441], ["N", 0.1667, 0.8333, 0.5441], ["N", 0.0, 0.0, 0.5441], ["N", 0.1667, 0.3333, 0.5441], ["N", 0.3333, 0.6667, 0.5441], ["N", 0.3333, 0.1667, 0.5441], ["N", 0.5, 0.5, 0.5441], ["N", 0.6667, 0.8333, 0.5441], ["N", 0.5, 0.0, 0.5441], ["N", 0.6667, 0.3333, 0.5441], ["N", 0.8333, 0.6667, 0.5441], ["N", 0.8333, 0.1667, 0.5441], ["Ga", 0.0, 0.5, 0.5012], ["Ga", 0.1667, 0.8333, 0.5012], ["Ga", 0.0, 0.0, 0.5012], ["Ga", 0.1667, 0.3333, 0.5012], ["Ga", 0.3333, 0.6667, 0.5012], ["Ga", 0.3333, 0.1667, 0.5012], ["Ga", 0.5, 0.5, 0.5012], ["Ga", 0.6667, 0.8333, 0.5012], ["Ga", 0.5, 0.0, 0.5012], ["Ga", 0.6667, 0.3333, 0.5012], ["Ga", 0.8333, 0.6667, 0.5012], ["Ga", 0.8333, 0.1667, 0.5012], ["N", 0.1667, 0.6667, 0.4871], ["N", 0.3333, 1.0, 0.4871], ["N", 0.1667, 0.1667, 0.4871], ["N", 0.3333, 0.5, 0.4871], ["N", 0.5, 0.8333, 0.4871], ["N", 0.5, 0.3333, 0.4871], ["N", 0.6667, 0.6667, 0.4871], ["N", 0.8333, 1.0, 0.4871], ["N", 0.6667, 0.1667, 0.4871], ["N", 0.8333, 0.5, 0.4871], ["N", 0.0, 0.8333, 0.4871], ["N", 1.0, 0.3333, 0.4871], ["Ga", 0.1667, 0.6667, 0.4442], ["Ga", 0.3333, 1.0, 0.4442], ["Ga", 0.1667, 0.1667, 0.4442], ["Ga", 0.3333, 0.5, 0.4442], ["Ga", 0.5, 0.8333, 0.4442], ["Ga", 0.5, 0.3333, 0.4442], ["Ga", 0.6667, 0.6667, 0.4442], ["Ga", 0.8333, 1.0, 0.4442], ["Ga", 0.6667, 0.1667, 0.4442], ["Ga", 0.8333, 0.5, 0.4442], ["Ga", 0.0, 0.8333, 0.4442], ["Ga", 1.0, 0.3333, 0.4442], ["N", 0.0, 0.5, 0.4302], ["N", 0.1667, 0.8333, 0.4302], ["N", 0.0, 0.0, 0.4302], ["N", 0.1667, 0.3333, 0.4302], ["N", 0.3333, 0.6667, 0.4302], ["N", 0.3333, 0.1667, 0.4302], ["N", 0.5, 0.5, 0.4302], ["N", 0.6667, 0.8333, 0.4302], ["N", 0.5, 0.0, 0.4302], ["N", 0.6667, 0.3333, 0.4302], ["N", 0.8333, 0.6667, 0.4302], ["N", 0.8333, 0.1667, 0.4302], ["Ga", 0.0, 0.5, 0.3873], ["Ga", 0.1667, 0.8333, 0.3873], ["Ga", 0.0, 0.0, 0.3873], ["Ga", 0.1667, 0.3333, 0.3873], ["Ga", 0.3333, 0.6667, 0.3873], ["Ga", 0.3333, 0.1667, 0.3873], ["Ga", 0.5, 0.5, 0.3873], ["Ga", 0.6667, 0.8333, 0.3873], ["Ga", 0.5, 0.0, 0.3873], ["Ga", 0.6667, 0.3333, 0.3873], ["Ga", 0.8333, 0.6667, 0.3873], ["Ga", 0.8333, 0.1667, 0.3873], ["N", 0.1667, 0.6667, 0.3733], ["N", 0.3333, 1.0, 0.3733], ["N", 0.1667, 0.1667, 0.3733], ["N", 0.3333, 0.5, 0.3733], ["N", 0.5, 0.8333, 0.3733], ["N", 0.5, 0.3333, 0.3733], ["N", 0.6667, 0.6667, 0.3733], ["N", 0.8333, 1.0, 0.3733], ["N", 0.6667, 0.1667, 0.3733], ["N", 0.8333, 0.5, 0.3733], ["N", 0.0, 0.8333, 0.3733], ["N", 1.0, 0.3333, 0.3733], ["H", 0.3333, 1.0, 0.3509], ["H", 0.1667, 0.1667, 0.3509], ["H", 0.3333, 0.5, 0.3509], ["H", 0.5, 0.8333, 0.3509], ["H", 0.6667, 0.6667, 0.3509], ["H", 0.6667, 0.1667, 0.3509], ["H", 0.8333, 0.5, 0.3509], ["H", 0.0, 0.8333, 0.3509], ["H", 1.0, 0.3333, 0.3509], ["Ga", 0.0046, 0.4999, 0.0002], ["Ga", 0.1697, 0.8343, 0.0002], ["Ga", 0.0022, 0.0017, 0.0015], ["Ga", 0.1683, 0.3348, 0.0008], ["Ga", 0.3361, 0.6675, 0.9996], ["Ga", 0.3321, 0.165, 0.0035], ["Ga", 0.5037, 0.5085, 0.001], ["Ga", 0.6673, 0.8345, 0.9999], ["Ga", 0.5007, 0.0004, 0.9989], ["Ga", 0.668, 0.3338, 0.007], ["Ga", 0.8369, 0.6715, 0.9996], ["Ga", 0.8369, 0.1694, 0.9971], ["N", 0.1696, 0.667, 0.0142], ["N", 0.3362, 0.0006, 0.0151], ["N", 0.1663, 0.1686, 0.0154], ["N", 0.3353, 0.5024, 0.0148], ["N", 0.5017, 0.8343, 0.0137], ["N", 0.5018, 0.3374, 0.014], ["N", 0.6714, 0.6699, 0.0144], ["N", 0.8336, 0.0023, 0.0133], ["N", 0.6683, 0.1666, 0.0135], ["N", 0.836, 0.5023, 0.0132], ["N", 0.0027, 0.8343, 0.0148], ["N", 0.0003, 0.3331, 0.014], ["Ga", 0.1678, 0.667, 0.0569], ["Ga", 0.3337, 0.9991, 0.0573], ["Ga", 0.1658, 0.167, 0.0577], ["Ga", 0.3331, 0.5007, 0.0572], ["Ga", 0.5, 0.833, 0.0566], ["Ga", 0.4991, 0.3343, 0.058], ["Ga", 0.6677, 0.6677, 0.057], ["Ga", 0.8332, 0.0005, 0.0564], ["Ga", 0.667, 0.1643, 0.0572], ["Ga", 0.8357, 0.5023, 0.0574], ["Ga", 0.0008, 0.8336, 0.0572], ["Ga", 0.9997, 0.3328, 0.0567], ["N", 0.0, 0.5, 0.071], ["N", 0.1667, 0.8333, 0.071], ["N", 0.0, 0.0, 0.071], ["N", 0.1667, 0.3333, 0.071], ["N", 0.3333, 0.6667, 0.071], ["N", 0.3333, 0.1667, 0.071], ["N", 0.5, 0.5, 0.071], ["N", 0.6667, 0.8333, 0.071], ["N", 0.5, 0.0, 0.071], ["N", 0.6667, 0.3333, 0.071], ["N", 0.8333, 0.6667, 0.071], ["N", 0.8333, 0.1667, 0.071], ["Ga", 0.0, 0.5, 0.1139], ["Ga", 0.1667, 0.8333, 0.1139], ["Ga", 0.0, 0.0, 0.1139], ["Ga", 0.1667, 0.3333, 0.1139], ["Ga", 0.3333, 0.6667, 0.1139], ["Ga", 0.3333, 0.1667, 0.1139], ["Ga", 0.5, 0.5, 0.1139], ["Ga", 0.6667, 0.8333, 0.1139], ["Ga", 0.5, 0.0, 0.1139], ["Ga", 0.6667, 0.3333, 0.1139], ["Ga", 0.8333, 0.6667, 0.1139], ["Ga", 0.8333, 0.1667, 0.1139], ["N", 0.1667, 0.6667, 0.1279], ["N", 0.3333, 1.0, 0.1279], ["N", 0.1667, 0.1667, 0.1279], ["N", 0.3333, 0.5, 0.1279], ["N", 0.5, 0.8333, 0.1279], ["N", 0.5, 0.3333, 0.1279], ["N", 0.6667, 0.6667, 0.1279], ["N", 0.8333, 1.0, 0.1279], ["N", 0.6667, 0.1667, 0.1279], ["N", 0.8333, 0.5, 0.1279], ["N", 0.0, 0.8333, 0.1279], ["N", 1.0, 0.3333, 0.1279], ["Ga", 0.1667, 0.6667, 0.1708], ["Ga", 0.3333, 1.0, 0.1708], ["Ga", 0.1667, 0.1667, 0.1708], ["Ga", 0.3333, 0.5, 0.1708], ["Ga", 0.5, 0.8333, 0.1708], ["Ga", 0.5, 0.3333, 0.1708], ["Ga", 0.6667, 0.6667, 0.1708], ["Ga", 0.8333, 1.0, 0.1708], ["Ga", 0.6667, 0.1667, 0.1708], ["Ga", 0.8333, 0.5, 0.1708], ["Ga", 0.0, 0.8333, 0.1708], ["Ga", 1.0, 0.3333, 0.1708], ["N", 0.0, 0.5, 0.1848], ["N", 0.1667, 0.8333, 0.1848], ["N", 0.0, 0.0, 0.1848], ["N", 0.1667, 0.3333, 0.1848], ["N", 0.3333, 0.6667, 0.1848], ["N", 0.3333, 0.1667, 0.1848], ["N", 0.5, 0.5, 0.1848], ["N", 0.6667, 0.8333, 0.1848], ["N", 0.5, 0.0, 0.1848], ["N", 0.6667, 0.3333, 0.1848], ["N", 0.8333, 0.6667, 0.1848], ["N", 0.8333, 0.1667, 0.1848], ["Ga", 0.0, 0.5, 0.2277], ["Ga", 0.1667, 0.8333, 0.2277], ["Ga", 0.0, 0.0, 0.2277], ["Ga", 0.1667, 0.3333, 0.2277], ["Ga", 0.3333, 0.6667, 0.2277], ["Ga", 0.3333, 0.1667, 0.2277], ["Ga", 0.5, 0.5, 0.2277], ["Ga", 0.6667, 0.8333, 0.2277], ["Ga", 0.5, 0.0, 0.2277], ["Ga", 0.6667, 0.3333, 0.2277], ["Ga", 0.8333, 0.6667, 0.2277], ["Ga", 0.8333, 0.1667, 0.2277], ["N", 0.1667, 0.6667, 0.2418], ["N", 0.3333, 1.0, 0.2418], ["N", 0.1667, 0.1667, 0.2418], ["N", 0.3333, 0.5, 0.2418], ["N", 0.5, 0.8333, 0.2418], ["N", 0.5, 0.3333, 0.2418], ["N", 0.6667, 0.6667, 0.2418], ["N", 0.8333, 1.0, 0.2418], ["N", 0.6667, 0.1667, 0.2418], ["N", 0.8333, 0.5, 0.2418], ["N", 0.0, 0.8333, 0.2418], ["N", 1.0, 0.3333, 0.2418], ["H", 0.3333, 1.0, 0.2641], ["H", 0.1667, 0.1667, 0.2641], ["H", 0.3333, 0.5, 0.2641], ["H", 0.5, 0.8333, 0.2641], ["H", 0.6667, 0.6667, 0.2641], ["H", 0.6667, 0.1667, 0.2641], ["H", 0.8333, 0.5, 0.2641], ["H", 0.0, 0.8333, 0.2641], ["H", 1.0, 0.3333, 0.2641], ["O", 0.9921, 0.9474, 0.6532], ["O", 0.8505, 0.9919, 0.9055], ["Hf", 0.9036, 0.2093, 0.7524], ["La", 0.5376, 0.3112, 0.8744], ["Hf", 0.4748, 0.1485, 0.6809], ["O", 0.42, 0.0652, 0.7594], ["La", 0.0915, 0.1613, 0.8078], ["O", 0.7532, 0.2958, 0.8691], ["La", 0.1403, 0.9493, 0.8671], ["Hf", 0.5045, 0.668, 0.9288], ["Hf", 0.3672, 0.3441, 0.9377], ["Hf", 0.9623, 0.7708, 0.6746], ["O", 0.019, 0.5133, 0.9596], ["O", 0.1416, 0.8004, 0.6561], ["O", 0.0774, 0.1187, 0.8578], ["O", 0.6006, 0.6519, 0.7141], ["O", 0.8617, 0.8403, 0.8396], ["Hf", 0.8606, 0.8963, 0.7474], ["O", 0.7794, 0.2954, 0.7629], ["O", 0.0065, 0.8477, 0.7621], ["O", 0.1756, 0.6643, 0.9144], ["O", 0.69, 0.7653, 0.7713], ["O", 0.4579, 0.9864, 0.6565], ["O", 0.6838, 0.7218, 0.9059], ["Hf", 0.5884, 0.2608, 0.7536], ["N", 0.7138, 0.5221, 0.8515], ["O", 0.5774, 0.2643, 0.7992], ["O", 0.8366, 0.1837, 0.9578], ["O", 0.1276, 0.2759, 0.6521], ["O", 0.3493, 0.1894, 0.654], ["O", 0.3146, 0.1686, 0.9635], ["O", 0.6678, 0.8156, 0.9591], ["N", 0.3207, 0.6604, 0.8184], ["O", 0.013, 0.0904, 0.7586], ["Hf", 0.3857, 0.1009, 0.8058], ["O", 0.524, 0.3388, 0.9212], ["O", 0.1706, 0.3838, 0.8336], ["Hf", 0.3989, 0.5338, 0.8314], ["O", 0.6533, 0.3182, 0.6562], ["O", 0.4538, 0.8077, 0.707], ["O", 0.8536, 0.6855, 0.959], ["O", 0.1673, 0.9703, 0.8141], ["O", 0.9153, 0.8608, 0.708], ["O", 0.315, 0.9835, 0.7028], ["Hf", 0.0399, 0.7696, 0.8025], ["O", 0.3392, 0.6871, 0.6553], ["La", 0.8011, 0.1751, 0.9117], ["La", 0.9156, 0.0712, 0.6813], ["N", 0.1777, 0.8404, 0.9592], ["N", 0.1246, 0.6735, 0.7804], ["La", 0.2153, 0.0753, 0.739], ["O", 0.0451, 0.7149, 0.8457], ["O", 0.2993, 0.9697, 0.9079], ["O", 0.8758, 0.1506, 0.7958], ["O", 0.3444, 0.6706, 0.9577], ["O", 0.3697, 0.3688, 0.8575], ["O", 0.9811, 0.4918, 0.6538], ["Hf", 0.123, 0.5103, 0.8057], ["O", 0.6575, 0.8292, 0.6572], ["O", 0.8788, 0.5761, 0.7004], ["Hf", 0.5422, 0.5841, 0.7565], ["O", 0.3913, 0.0885, 0.8499], ["La", 0.6422, 0.4875, 0.6907], ["Hf", 0.299, 0.8102, 0.6842], ["O", 0.2985, 0.2034, 0.7833], ["Hf", 0.4984, 0.6917, 0.681], ["Hf", 0.3481, 0.8496, 0.9337], ["La", 0.9144, 0.5587, 0.7494], ["Hf", 0.8836, 0.5148, 0.8609], ["Hf", 0.711, 0.6491, 0.8224], ["O", 0.42, 0.273, 0.7077], ["O", 0.5168, 0.5212, 0.7999], ["Hf", 0.283, 0.3092, 0.6786], ["O", 0.4977, 0.5222, 0.9607], ["N", 0.5696, 0.704, 0.8479], ["Hf", 0.8525, 0.3546, 0.6805], ["O", 0.1741, 0.6654, 0.717], ["O", 0.9395, 0.4361, 0.8249], ["O", 0.8218, 0.19, 0.6562], ["O", 0.8404, 0.6274, 0.7937], ["O", 0.475, 0.5012, 0.657], ["N", 0.9741, 0.3457, 0.7144], ["O", 0.683, 0.0019, 0.8585], ["Hf", 0.1797, 0.4942, 0.7274], ["O", 0.4789, 0.8149, 0.9065], ["O", 0.8903, 0.5337, 0.9039], ["La", 0.436, 0.8469, 0.8528], ["Hf", 0.0022, 0.662, 0.9347], ["O", 0.1369, 0.1748, 0.7048], ["Hf", 0.1791, 0.0063, 0.9382], ["La", 0.7333, 0.1952, 0.8226], ["O", 0.0077, 0.8455, 0.9133], ["Hf", 0.1849, 0.3, 0.8788], ["O", 0.7985, 0.6504, 0.652], ["O", 0.095, 0.3895, 0.7686], ["O", 0.6498, 0.2511, 0.7092], ["La", 0.3795, 0.8091, 0.7688], ["O", 0.4678, 0.9646, 0.8079], ["O", 0.3098, 0.4853, 0.6994], ["Hf", 0.8392, 0.8512, 0.9354], ["O", 0.7942, 0.0275, 0.7295], ["O", 0.3652, 0.5916, 0.755], ["N", 0.335, 0.4856, 0.9107], ["O", 0.2213, 0.1816, 0.9088], ["Hf", 0.1634, 0.4838, 0.9321], ["O", 0.4942, 0.9899, 0.9593], ["O", 0.6332, 0.4608, 0.7467], ["Hf", 0.7405, 0.8629, 0.8695], ["O", 0.0064, 0.9935, 0.9606], ["O", 0.0446, 0.3386, 0.9014], ["O", 0.1893, 0.3554, 0.9609]]}, "structure_after_r2scan": {"lattice_angstrom": [[9.567, 5.524, 0.0], [-9.567, 5.524, 0.0], [0.0, 0.0, 45.62]], "sites_fractional": [["Ga", 0.9974, 0.4976, 0.6145], ["Ga", 0.1632, 0.8269, 0.6146], ["Ga", 0.0014, 0.9921, 0.6137], ["Ga", 0.1586, 0.3248, 0.6136], ["Ga", 0.3314, 0.6644, 0.615], ["Ga", 0.332, 0.1646, 0.6135], ["Ga", 0.4966, 0.4986, 0.6156], ["Ga", 0.6661, 0.8323, 0.6165], ["Ga", 0.4949, 0.9939, 0.6158], ["Ga", 0.6635, 0.3302, 0.615], ["Ga", 0.8252, 0.6601, 0.6121], ["Ga", 0.8301, 0.1681, 0.6151], ["N", 0.1657, 0.663, 0.6008], ["N", 0.329, 0.9952, 0.6011], ["N", 0.1647, 0.1603, 0.5997], ["N", 0.3282, 0.4955, 0.6016], ["N", 0.4995, 0.8315, 0.6012], ["N", 0.4993, 0.3341, 0.6008], ["N", 0.6604, 0.665, 0.6005], ["N", 0.834, 0.0002, 0.6025], ["N", 0.6608, 0.1616, 0.6013], ["N", 0.8289, 0.4947, 0.6002], ["N", 0.9971, 0.8244, 0.5996], ["N", 0.996, 0.3307, 0.6002], ["Ga", 0.1666, 0.6661, 0.5581], ["Ga", 0.3329, 0.9992, 0.5583], ["Ga", 0.1666, 0.1658, 0.5576], ["Ga", 0.3329, 0.4997, 0.5585], ["Ga", 0.5003, 0.8335, 0.5586], ["Ga", 0.5005, 0.3342, 0.5582], ["Ga", 0.6651, 0.6667, 0.558], ["Ga", 0.8331, 0.0001, 0.5589], ["Ga", 0.6657, 0.1659, 0.5585], ["Ga", 0.8328, 0.4989, 0.5579], ["Ga", 0.0002, 0.8323, 0.5575], ["Ga", 0.9994, 0.3331, 0.5579], ["N", 0.0, 0.5, 0.5441], ["N", 0.1667, 0.8333, 0.5441], ["N", 0.0, 0.0, 0.5441], ["N", 0.1667, 0.3333, 0.5441], ["N", 0.3333, 0.6667, 0.5441], ["N", 0.3333, 0.1667, 0.5441], ["N", 0.5, 0.5, 0.5441], ["N", 0.6667, 0.8333, 0.5441], ["N", 0.5, 0.0, 0.5441], ["N", 0.6667, 0.3333, 0.5441], ["N", 0.8333, 0.6667, 0.5441], ["N", 0.8333, 0.1667, 0.5441], ["Ga", 0.0, 0.5, 0.5012], ["Ga", 0.1667, 0.8333, 0.5012], ["Ga", 0.0, 0.0, 0.5012], ["Ga", 0.1667, 0.3333, 0.5012], ["Ga", 0.3333, 0.6667, 0.5012], ["Ga", 0.3333, 0.1667, 0.5012], ["Ga", 0.5, 0.5, 0.5012], ["Ga", 0.6667, 0.8333, 0.5012], ["Ga", 0.5, 0.0, 0.5012], ["Ga", 0.6667, 0.3333, 0.5012], ["Ga", 0.8333, 0.6667, 0.5012], ["Ga", 0.8333, 0.1667, 0.5012], ["N", 0.1667, 0.6667, 0.4871], ["N", 0.3333, 1.0, 0.4871], ["N", 0.1667, 0.1667, 0.4871], ["N", 0.3333, 0.5, 0.4871], ["N", 0.5, 0.8333, 0.4871], ["N", 0.5, 0.3333, 0.4871], ["N", 0.6667, 0.6667, 0.4871], ["N", 0.8333, 1.0, 0.4871], ["N", 0.6667, 0.1667, 0.4871], ["N", 0.8333, 0.5, 0.4871], ["N", 0.0, 0.8333, 0.4871], ["N", 1.0, 0.3333, 0.4871], ["Ga", 0.1667, 0.6667, 0.4442], ["Ga", 0.3333, 1.0, 0.4442], ["Ga", 0.1667, 0.1667, 0.4442], ["Ga", 0.3333, 0.5, 0.4442], ["Ga", 0.5, 0.8333, 0.4442], ["Ga", 0.5, 0.3333, 0.4442], ["Ga", 0.6667, 0.6667, 0.4442], ["Ga", 0.8333, 1.0, 0.4442], ["Ga", 0.6667, 0.1667, 0.4442], ["Ga", 0.8333, 0.5, 0.4442], ["Ga", 0.0, 0.8333, 0.4442], ["Ga", 1.0, 0.3333, 0.4442], ["N", 0.0, 0.5, 0.4302], ["N", 0.1667, 0.8333, 0.4302], ["N", 0.0, 0.0, 0.4302], ["N", 0.1667, 0.3333, 0.4302], ["N", 0.3333, 0.6667, 0.4302], ["N", 0.3333, 0.1667, 0.4302], ["N", 0.5, 0.5, 0.4302], ["N", 0.6667, 0.8333, 0.4302], ["N", 0.5, 0.0, 0.4302], ["N", 0.6667, 0.3333, 0.4302], ["N", 0.8333, 0.6667, 0.4302], ["N", 0.8333, 0.1667, 0.4302], ["Ga", 0.0, 0.5, 0.3873], ["Ga", 0.1667, 0.8333, 0.3873], ["Ga", 0.0, 0.0, 0.3873], ["Ga", 0.1667, 0.3333, 0.3873], ["Ga", 0.3333, 0.6667, 0.3873], ["Ga", 0.3333, 0.1667, 0.3873], ["Ga", 0.5, 0.5, 0.3873], ["Ga", 0.6667, 0.8333, 0.3873], ["Ga", 0.5, 0.0, 0.3873], ["Ga", 0.6667, 0.3333, 0.3873], ["Ga", 0.8333, 0.6667, 0.3873], ["Ga", 0.8333, 0.1667, 0.3873], ["N", 0.1667, 0.6667, 0.3733], ["N", 0.3333, 1.0, 0.3733], ["N", 0.1667, 0.1667, 0.3733], ["N", 0.3333, 0.5, 0.3733], ["N", 0.5, 0.8333, 0.3733], ["N", 0.5, 0.3333, 0.3733], ["N", 0.6667, 0.6667, 0.3733], ["N", 0.8333, 1.0, 0.3733], ["N", 0.6667, 0.1667, 0.3733], ["N", 0.8333, 0.5, 0.3733], ["N", 0.0, 0.8333, 0.3733], ["N", 1.0, 0.3333, 0.3733], ["H", 0.3333, 1.0, 0.3509], ["H", 0.1667, 0.1667, 0.3509], ["H", 0.3333, 0.5, 0.3509], ["H", 0.5, 0.8333, 0.3509], ["H", 0.6667, 0.6667, 0.3509], ["H", 0.6667, 0.1667, 0.3509], ["H", 0.8333, 0.5, 0.3509], ["H", 0.0, 0.8333, 0.3509], ["H", 1.0, 0.3333, 0.3509], ["Ga", 0.0065, 0.5022, 0.9998], ["Ga", 0.1714, 0.8371, 0.9998], ["Ga", 0.0034, 0.0041, 0.0013], ["Ga", 0.1699, 0.3374, 0.0003], ["Ga", 0.3378, 0.6702, 0.9992], ["Ga", 0.3338, 0.1677, 0.0033], ["Ga", 0.505, 0.5109, 0.0008], ["Ga", 0.6691, 0.8372, 0.9996], ["Ga", 0.5021, 0.0027, 0.999], ["Ga", 0.6695, 0.3356, 0.0065], ["Ga", 0.8384, 0.6736, 0.9995], ["Ga", 0.8371, 0.1723, 0.9969], ["N", 0.1714, 0.6695, 0.0141], ["N", 0.3379, 0.0036, 0.0151], ["N", 0.1677, 0.171, 0.0153], ["N", 0.3368, 0.5049, 0.0147], ["N", 0.5034, 0.8363, 0.0138], ["N", 0.5035, 0.3399, 0.014], ["N", 0.673, 0.6721, 0.0144], ["N", 0.8352, 0.0051, 0.0132], ["N", 0.6691, 0.1687, 0.0139], ["N", 0.8377, 0.5042, 0.0132], ["N", 0.0038, 0.8367, 0.0148], ["N", 0.002, 0.3354, 0.0139], ["Ga", 0.1681, 0.6674, 0.0565], ["Ga", 0.3338, 0.9993, 0.0571], ["Ga", 0.1657, 0.1673, 0.0574], ["Ga", 0.3331, 0.501, 0.0569], ["Ga", 0.5001, 0.8331, 0.0564], ["Ga", 0.4993, 0.3346, 0.0576], ["Ga", 0.6679, 0.668, 0.0568], ["Ga", 0.8333, 0.0008, 0.0561], ["Ga", 0.667, 0.1647, 0.057], ["Ga", 0.836, 0.5026, 0.0571], ["Ga", 0.001, 0.834, 0.0569], ["Ga", 0.0, 0.3331, 0.0564], ["N", 0.0, 0.5, 0.071], ["N", 0.1667, 0.8333, 0.071], ["N", 0.0, 0.0, 0.071], ["N", 0.1667, 0.3333, 0.071], ["N", 0.3333, 0.6667, 0.071], ["N", 0.3333, 0.1667, 0.071], ["N", 0.5, 0.5, 0.071], ["N", 0.6667, 0.8333, 0.071], ["N", 0.5, 0.0, 0.071], ["N", 0.6667, 0.3333, 0.071], ["N", 0.8333, 0.6667, 0.071], ["N", 0.8333, 0.1667, 0.071], ["Ga", 0.0, 0.5, 0.1139], ["Ga", 0.1667, 0.8333, 0.1139], ["Ga", 0.0, 0.0, 0.1139], ["Ga", 0.1667, 0.3333, 0.1139], ["Ga", 0.3333, 0.6667, 0.1139], ["Ga", 0.3333, 0.1667, 0.1139], ["Ga", 0.5, 0.5, 0.1139], ["Ga", 0.6667, 0.8333, 0.1139], ["Ga", 0.5, 0.0, 0.1139], ["Ga", 0.6667, 0.3333, 0.1139], ["Ga", 0.8333, 0.6667, 0.1139], ["Ga", 0.8333, 0.1667, 0.1139], ["N", 0.1667, 0.6667, 0.1279], ["N", 0.3333, 1.0, 0.1279], ["N", 0.1667, 0.1667, 0.1279], ["N", 0.3333, 0.5, 0.1279], ["N", 0.5, 0.8333, 0.1279], ["N", 0.5, 0.3333, 0.1279], ["N", 0.6667, 0.6667, 0.1279], ["N", 0.8333, 1.0, 0.1279], ["N", 0.6667, 0.1667, 0.1279], ["N", 0.8333, 0.5, 0.1279], ["N", 0.0, 0.8333, 0.1279], ["N", 1.0, 0.3333, 0.1279], ["Ga", 0.1667, 0.6667, 0.1708], ["Ga", 0.3333, 1.0, 0.1708], ["Ga", 0.1667, 0.1667, 0.1708], ["Ga", 0.3333, 0.5, 0.1708], ["Ga", 0.5, 0.8333, 0.1708], ["Ga", 0.5, 0.3333, 0.1708], ["Ga", 0.6667, 0.6667, 0.1708], ["Ga", 0.8333, 1.0, 0.1708], ["Ga", 0.6667, 0.1667, 0.1708], ["Ga", 0.8333, 0.5, 0.1708], ["Ga", 0.0, 0.8333, 0.1708], ["Ga", 1.0, 0.3333, 0.1708], ["N", 0.0, 0.5, 0.1848], ["N", 0.1667, 0.8333, 0.1848], ["N", 0.0, 0.0, 0.1848], ["N", 0.1667, 0.3333, 0.1848], ["N", 0.3333, 0.6667, 0.1848], ["N", 0.3333, 0.1667, 0.1848], ["N", 0.5, 0.5, 0.1848], ["N", 0.6667, 0.8333, 0.1848], ["N", 0.5, 0.0, 0.1848], ["N", 0.6667, 0.3333, 0.1848], ["N", 0.8333, 0.6667, 0.1848], ["N", 0.8333, 0.1667, 0.1848], ["Ga", 0.0, 0.5, 0.2277], ["Ga", 0.1667, 0.8333, 0.2277], ["Ga", 0.0, 0.0, 0.2277], ["Ga", 0.1667, 0.3333, 0.2277], ["Ga", 0.3333, 0.6667, 0.2277], ["Ga", 0.3333, 0.1667, 0.2277], ["Ga", 0.5, 0.5, 0.2277], ["Ga", 0.6667, 0.8333, 0.2277], ["Ga", 0.5, 0.0, 0.2277], ["Ga", 0.6667, 0.3333, 0.2277], ["Ga", 0.8333, 0.6667, 0.2277], ["Ga", 0.8333, 0.1667, 0.2277], ["N", 0.1667, 0.6667, 0.2418], ["N", 0.3333, 1.0, 0.2418], ["N", 0.1667, 0.1667, 0.2418], ["N", 0.3333, 0.5, 0.2418], ["N", 0.5, 0.8333, 0.2418], ["N", 0.5, 0.3333, 0.2418], ["N", 0.6667, 0.6667, 0.2418], ["N", 0.8333, 1.0, 0.2418], ["N", 0.6667, 0.1667, 0.2418], ["N", 0.8333, 0.5, 0.2418], ["N", 0.0, 0.8333, 0.2418], ["N", 1.0, 0.3333, 0.2418], ["H", 0.3333, 1.0, 0.2641], ["H", 0.1667, 0.1667, 0.2641], ["H", 0.3333, 0.5, 0.2641], ["H", 0.5, 0.8333, 0.2641], ["H", 0.6667, 0.6667, 0.2641], ["H", 0.6667, 0.1667, 0.2641], ["H", 0.8333, 0.5, 0.2641], ["H", 0.0, 0.8333, 0.2641], ["H", 1.0, 0.3333, 0.2641], ["O", 0.0, 0.9501, 0.6529], ["O", 0.857, 0.9953, 0.9057], ["Hf", 0.9139, 0.2092, 0.7529], ["La", 0.5464, 0.3134, 0.8746], ["Hf", 0.4804, 0.1476, 0.6808], ["O", 0.4307, 0.0649, 0.7587], ["La", 0.1078, 0.1683, 0.8076], ["O", 0.7632, 0.3005, 0.8697], ["La", 0.1494, 0.9534, 0.8668], ["Hf", 0.5104, 0.6749, 0.9286], ["Hf", 0.3723, 0.3494, 0.9373], ["Hf", 0.9716, 0.7742, 0.6752], ["O", 0.024, 0.5187, 0.9596], ["O", 0.1475, 0.7993, 0.6559], ["O", 0.0874, 0.1231, 0.8575], ["O", 0.6127, 0.6552, 0.7142], ["O", 0.8717, 0.8438, 0.8395], ["Hf", 0.8704, 0.8956, 0.7475], ["O", 0.7873, 0.2925, 0.7624], ["O", 0.0167, 0.8465, 0.7614], ["O", 0.1812, 0.6706, 0.9145], ["O", 0.7009, 0.7649, 0.7716], ["O", 0.4643, 0.9864, 0.6561], ["O", 0.6889, 0.7264, 0.9059], ["Hf", 0.5977, 0.2609, 0.7536], ["N", 0.7237, 0.5243, 0.851], ["O", 0.587, 0.2653, 0.7989], ["O", 0.8331, 0.1911, 0.9581], ["O", 0.1374, 0.2783, 0.6524], ["O", 0.3538, 0.187, 0.6538], ["O", 0.3179, 0.1743, 0.9635], ["O", 0.6741, 0.8203, 0.9593], ["N", 0.3314, 0.6623, 0.8182], ["O", 0.0219, 0.0887, 0.7593], ["Hf", 0.3965, 0.1006, 0.8052], ["O", 0.5296, 0.3447, 0.9212], ["O", 0.1803, 0.389, 0.8345], ["Hf", 0.4125, 0.5392, 0.8321], ["O", 0.6567, 0.317, 0.6559], ["O", 0.4629, 0.8107, 0.7069], ["O", 0.8574, 0.6878, 0.9591], ["O", 0.1784, 0.9756, 0.8131], ["O", 0.9331, 0.873, 0.7079], ["O", 0.3205, 0.9818, 0.7025], ["Hf", 0.051, 0.7733, 0.8024], ["O", 0.3461, 0.6865, 0.6555], ["La", 0.808, 0.1786, 0.9109], ["La", 0.9291, 0.0756, 0.6823], ["N", 0.182, 0.8466, 0.959], ["N", 0.1367, 0.6776, 0.7807], ["La", 0.2219, 0.0729, 0.7389], ["O", 0.0565, 0.7201, 0.8457], ["O", 0.306, 0.9776, 0.9081], ["O", 0.8906, 0.1567, 0.7965], ["O", 0.3492, 0.6765, 0.9577], ["O", 0.3799, 0.3727, 0.8579], ["O", 0.9814, 0.4889, 0.654], ["Hf", 0.1334, 0.5124, 0.8061], ["O", 0.6624, 0.8283, 0.6568], ["O", 0.8918, 0.5882, 0.7014], ["Hf", 0.5531, 0.5839, 0.7568], ["O", 0.4027, 0.0883, 0.8493], ["La", 0.6541, 0.489, 0.6909], ["Hf", 0.3057, 0.8084, 0.6845], ["O", 0.314, 0.2075, 0.7819], ["Hf", 0.5071, 0.692, 0.6815], ["Hf", 0.3533, 0.8564, 0.9335], ["La", 0.9274, 0.5584, 0.7498], ["Hf", 0.8935, 0.5191, 0.861], ["Hf", 0.7236, 0.6532, 0.8221], ["O", 0.4298, 0.2744, 0.7069], ["O", 0.5287, 0.5261, 0.8003], ["Hf", 0.2941, 0.312, 0.6787], ["O", 0.5012, 0.5265, 0.9608], ["N", 0.5805, 0.7108, 0.8479], ["Hf", 0.8572, 0.3478, 0.6808], ["O", 0.1823, 0.6617, 0.7166], ["O", 0.9502, 0.4393, 0.8255], ["O", 0.827, 0.1866, 0.6561], ["O", 0.8527, 0.6294, 0.7936], ["O", 0.4838, 0.5017, 0.6568], ["N", 0.9827, 0.3411, 0.7138], ["O", 0.6929, 0.0085, 0.8591], ["Hf", 0.1893, 0.4914, 0.7269], ["O", 0.4843, 0.8209, 0.9067], ["O", 0.8974, 0.5387, 0.9038], ["La", 0.4457, 0.8518, 0.8523], ["Hf", 0.0071, 0.6667, 0.9345], ["O", 0.1497, 0.1853, 0.7058], ["Hf", 0.183, 0.0132, 0.9379], ["La", 0.7442, 0.1994, 0.8227], ["O", 0.0131, 0.85, 0.9132], ["Hf", 0.1925, 0.306, 0.8782], ["O", 0.8077, 0.654, 0.6524], ["O", 0.1034, 0.394, 0.7683], ["O", 0.66, 0.2537, 0.7087], ["La", 0.3892, 0.8081, 0.7687], ["O", 0.4832, 0.9688, 0.8071], ["O", 0.3222, 0.4892, 0.6987], ["Hf", 0.8437, 0.8525, 0.9351], ["O", 0.8055, 0.0278, 0.73], ["O", 0.3752, 0.5888, 0.7542], ["N", 0.3406, 0.4919, 0.9105], ["O", 0.2259, 0.1865, 0.9089], ["Hf", 0.1693, 0.4902, 0.9315], ["O", 0.4974, 0.9944, 0.9596], ["O", 0.6417, 0.4602, 0.7466], ["Hf", 0.7511, 0.8686, 0.869], ["O", 0.0092, 0.9973, 0.9606], ["O", 0.0519, 0.3452, 0.9008], ["O", 0.1918, 0.3605, 0.9606]]}, "definitions": "The barrier for holes is the channel's valence edge less the insulator's, and that for electrons is the insulator's conduction edge less the channel's. By our own rule, the glass's valence edge passes over one filled level for every 20 anions, which in oxides usually puts it 0.2 to 0.7 eV under the highest, and with nitrogen can put it further. Its conduction edge passes over up to as many empty levels that are spread over fewer than ten atoms.", "run_times": ["r²SCAN and HSE06 on the channel's crystal (4 atoms): 11 s on 16 vCPUs (Intel Xeon).", "melt, quench and vibrations of the glass with PET-MAD, 6 runs (94 atoms): 1,290 to 2,328 s each on 4 vCPUs (AMD EPYC, Intel Xeon).", "r²SCAN relaxation of the glass in the DFT code, 6 runs (94 atoms): 141 to 1,200 s each on 16 vCPUs (AMD EPYC, Intel Xeon).", "levels of the glass in the DFT code, once with HSE06 and twice with dielectric-dependent PBE0, 6 runs (94 atoms): 397 to 1,052 s each on 16 vCPUs (AMD EPYC, Intel Xeon).", "melt and quench of the insulator on the channel with PET-MAD, 10 runs (279 atoms): 992 to 2,519 s each on 16 vCPUs (AMD EPYC, Intel Xeon).", "r²SCAN relaxation of the stack in the DFT code, 10 runs (369 atoms): 475 to 1,015 s each on 16 vCPUs (AMD EPYC, Intel Xeon)."]}